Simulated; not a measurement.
{"formula": "CaHg4F10", "space_group": "I4/m", "property": "refractive index and optical absorption", "method": {"name": "r²SCAN by independent particles, moved to HSE06's gap, without excitons, local fields, phonons or spin–orbit coupling", "program": "dft", "known_error": "In our tests on 54 crystals with direct gaps over 1.2 eV, it missed the refractive index measured below the gap by 3% on average, while Abbe numbers were about a quarter too high, and absorption near the edge was often only half the measured."}, "notes": ["If p, d or f levels of Hg form a band edge, spin–orbit coupling mixes them, which can brighten a weak or forbidden transition, though not one that parity forbids.", "The onsets share the error of HSE06's gap. In our tests on 150 semiconductors to which it gave 1 to 4 eV, HSE06 missed the measured gap by 0.3 eV on average, and was up to about 1 eV too narrow in ionic ones.", "The remaining notes are on the crystal's structure and ground state.", "The gap of a halide in r²SCAN is typically 25 to 35% too narrow, by our tests.", "With spin–orbit coupling a gap in r²SCAN is usually too narrow, so it needn't be nearer the real one than the gap without."], "caution": "Some of these results are doubtful; see the notes after them.", "structure": {"cell": {"a": 8.741, "c": 5.529}, "sites": [["Ca", "2a", 0, 0, 0], ["Hg", "8h", 0.2006, 0.3997, 0], ["F", "4d", 0, 0.5, 0.25], ["F", "16i", 0.0988, 0.197, 0.2464]], "relaxed_in": "r²SCAN", "starting_structure": "a guess, made by putting other elements into another crystal's structure, and relaxing or resizing it with learned potentials"}, "values": {"refractive_index_at_long_wavelengths": 1.7, "electronic_permittivity": 2.91, "refractive_index_at_589_nm": 1.73, "birefringence_at_long_wavelengths": 0.0, "birefringence_at_589_nm": 0.0, "abbe_number": 36, "onset_of_direct_absorption_at_1_per_μm_eV": 4.25, "onset_above_band_gap_eV": 0.73, "onset_of_direct_absorption_at_10_per_μm_eV": 5.03, "direct_absorption_at_589_nm_per_μm": 0, "efficiency_of_an_ideal_solar_cell_0.5_μm_thick_by_direct_absorption_percent": 0.1}, "ground_state": {"method": "r²SCAN", "program": "dft", "energy_above_hull_meV_per_atom": 0, "magnetic_order": "none"}, "notes_on_the_results": {"notes": ["Every transition is moved up by 1.38 eV, which makes the least direct gap 3.52 eV, as in HSE06. That is also its band gap.", "The transition across r²SCAN's least direct gap, at Γ, is forbidden or nearly so: its Kane energy 2|p|²/m is under 0.01 eV. The first transition at that point whose mean Kane energy is 1 eV or more lies 1.34 eV higher.", "Direct absorption that is under 1 per μm, but can still matter in a thick piece, begins at the least direct gap of 3.52 eV.", "The polarisations' onsets lie close together: their spread, from where one reaches 1 per μm to where all do, is 0.03 eV.", "Up to 11 eV, the mean ε₂, smoothed by 0.1 eV, has peaks of 1.6 at 6.4 eV, 2.2 at 8.8 eV and 1.5 at 10.6 eV.", "Spin–orbit coupling, which is left out, narrows the least direct gap by 0.30 eV, and may move the onsets by as much."]}, "run_times": {"this_property": ["HSE06 single point with band energies (15 atoms, 45 k-points, bands at 4 k-points): 19 s on 16 vCPUs (Intel Xeon).", "r²SCAN single point with independent-particle optics (15 atoms, 96 k-points, 48-point k-mesh for the optics, 131 bands, k·p interpolation between the k-points): 78 s on 4 vCPUs (Intel Xeon).", "r²SCAN single point with independent-particle optics (15 atoms, 96 k-points, 1 k-point for the optics, 27 empty bands): 26 s on 4 vCPUs (Intel Xeon).", "Together these used 12 vCPU-minutes."]}}